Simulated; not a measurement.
{"formula": "BaCu2GeS4", "space_group": "I222", "property": "refractive index and optical absorption", "method": {"name": "r²SCAN by independent particles, moved to HSE06's gap, without excitons, local fields, phonons or spin–orbit coupling", "program": "dft", "known_error": "In our tests on 54 crystals with direct gaps over 1.2 eV, it missed the refractive index measured below the gap by 3% on average, while Abbe numbers were about a quarter too high, and absorption near the edge was often only half the measured."}, "notes": ["The onsets share the error of HSE06's gap. In our tests on 80 compounds of Cu or Ag, HSE06 missed the measured gap by 0.35 eV on average, and was usually too narrow.", "Coordinates of k are in the reciprocal axes of the conventional cell.", "The remaining notes are on the crystal's structure and ground state.", "r²SCAN puts Cu's and Ag's filled d levels too high, so such a compound's gap is typically 0.6 to 1.1 eV too narrow, and can close."], "caution": "Some of these results are doubtful; see the notes after them.", "structure": {"cell": {"a": 6.201, "b": 7.338, "c": 8.093}, "sites": [["Ba", "2a", 0, 0, 0], ["Cu", "4j", 0, 0.5, 0.163], ["Ge", "2c", 0, 0, 0.5], ["S", "8k", 0.2118, 0.1702, 0.6618]], "relaxed_in": "r²SCAN", "starting_structure": "a calculated one from the Alexandria database"}, "values": {"refractive_index_at_long_wavelengths": 2.38, "electronic_permittivity": 5.68, "refractive_index_at_589_nm": 2.54, "refractive_index_at_589_nm_by_polarisation": {"along a": 2.63, "along b": 2.48, "along c": 2.5}, "birefringence_at_long_wavelengths": 0.105, "birefringence_at_589_nm": 0.141, "abbe_number": null, "onset_of_direct_absorption_at_1_per_μm_eV": 2.68, "onset_above_band_gap_eV": 0.96, "onset_of_direct_absorption_at_10_per_μm_eV": 3.32, "direct_absorption_at_589_nm_per_μm": 0.47, "efficiency_of_an_ideal_solar_cell_0.5_μm_thick_by_direct_absorption_percent": 13.2}, "ground_state": {"method": "r²SCAN", "program": "dft", "energy_above_hull_meV_per_atom": 38, "magnetic_order": "none"}, "notes_on_the_results": {"notes": ["Every transition is moved up by 0.84 eV, which makes the least direct gap 1.73 eV, as in HSE06. That is also its band gap.", "The transition across r²SCAN's least direct gap, at the zone-boundary point k = (0, 0, 1), is weak: its Kane energy 2|p|²/m is 0.15 eV, as a mean over polarisations (0.00 along a, 0.00 along b and 0.44 along c). The first transition at that point whose mean Kane energy is 1 eV or more lies 1.77 eV higher.", "Direct absorption that is under 1 per μm, but can still matter in a thick piece, begins at the least direct gap of 1.73 eV.", "Some polarisation reaches 1 per μm at 1.85 eV, and at 2.94 eV all of them do, a spread of 1.09 eV. By axis, it is first reached at 2.59 eV along a, 2.94 eV along b and 1.85 eV along c.", "Up to 9 eV, the mean ε₂, smoothed by 0.1 eV, has peaks of 6.1 at 4.2 eV, 5.6 at 5.2 eV and 8.8 at 7.3 eV.", "Light of 589 nm lies above the direct gap, so the index there is the real part of a complex one, which we haven't tested and which can change fast with the wavelength. The mean index rises by 0.1281 from 656 to 486 nm, for an Abbe number of 12.0, which doesn't count, since the crystal absorbs at or near those wavelengths.", "Sunlight (AM1.5G) offers 21.7 mA/cm² above the band gap of 1.73 eV, of which a film 500 nm thick on a mirror, with no reflection at its front, absorbs 10.2. With only the radiative loss of a perfect absorber with that gap, a film's efficiency would be 13.2%.", "The remaining notes are on the crystal's structure and ground state.", "The crystal lies 38 meV per atom above another structure of this formula, one from the Materials Project in space group P3_121."]}, "run_times": {"this_property": ["HSE06 single point with band energies (8 atoms, 5×5×5 k-mesh, bands at 1 k-point): 23 s on 16 vCPUs (AMD EPYC).", "r²SCAN single point with independent-particle optics (8 atoms, 192 k-points, 48-point k-mesh for the optics, 83 bands, k·p interpolation between the k-points): 36 s on 4 vCPUs (AMD EPYC).", "r²SCAN single point with independent-particle optics (8 atoms, 192 k-points, 1 k-point for the optics, 18 empty bands): 22 s on 4 vCPUs (AMD EPYC).", "Together these used 10 vCPU-minutes."]}}